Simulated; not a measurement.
{"formula": "K6O2BrCl", "space_group": "Cmmm", "property": "refractive index and optical absorption", "method": {"name": "r²SCAN+rVV10 by independent particles, moved to HSE06's gap, without excitons, local fields, phonons or spin–orbit coupling", "program": "dft", "known_error": "In our tests on 54 crystals with direct gaps over 1.2 eV, it missed the refractive index measured below the gap by 3% on average, while Abbe numbers were about a quarter too high, and absorption near the edge was often only half the measured."}, "notes": ["The onsets share the error of HSE06's gap. In our tests on 150 semiconductors to which it gave 1 to 4 eV, HSE06 missed the measured gap by 0.3 eV on average, and was up to about 1 eV too narrow in ionic ones.", "The remaining notes are on the crystal's structure and ground state.", "The gap in r²SCAN+rVV10 is typically 20 to 30% too narrow, by our tests."], "structure": {"cell": {"a": 10.121, "b": 10.14, "c": 5.204}, "sites": [["K", "4e", 0.25, 0.25, 0], ["K", "4h", 0.3012, 0, 0.5], ["K", "4j", 0, 0.2052, 0.5], ["O", "4f", 0.25, 0.25, 0.5], ["Br", "2a", 0, 0, 0], ["Cl", "2b", 0.5, 0, 0]], "relaxed_in": "r²SCAN+rVV10", "starting_structure": "a calculated one, made by putting other elements into a structure from the Materials Project or the Crystallography Open Database and relaxing it with the learned potential PET-OMat"}, "values": {"refractive_index_at_long_wavelengths": 1.62, "electronic_permittivity": 2.63, "refractive_index_at_589_nm": 1.69, "refractive_index_at_589_nm_by_polarisation": {"along a": 1.69, "along b": 1.69, "along c": 1.68}, "birefringence_at_long_wavelengths": 0.005, "birefringence_at_589_nm": 0.006, "abbe_number": null, "onset_of_direct_absorption_at_1_per_μm_eV": 2.38, "onset_above_band_gap_eV": 0.06, "onset_of_direct_absorption_at_10_per_μm_eV": 5.26, "direct_absorption_at_589_nm_per_μm": 0, "efficiency_of_an_ideal_solar_cell_0.5_μm_thick_by_direct_absorption_percent": 13.8}, "ground_state": {"method": "r²SCAN+rVV10", "program": "dft", "energy_above_hull_meV_per_atom": 18, "magnetic_order": "none"}, "notes_on_the_results": {"notes": ["Every transition is moved up by 0.90 eV, which makes the least direct gap 2.32 eV, as in HSE06. That is also its band gap.", "The transition across r²SCAN+rVV10's least direct gap, at Γ, is weak: its Kane energy 2|p|²/m is 0.50 eV, as a mean over polarisations (0.72 along a, 0.00 along b and 0.77 along c). That is summed over the 2 transitions within about 0.03 eV of the lowest. No transition at that point up to 3.0 eV higher has a mean Kane energy of 1 eV.", "The polarisations' onsets lie close together: their spread, from where one reaches 1 per μm to where all do, is 0.04 eV.", "Up to 9 eV, the mean ε₂, smoothed by 0.1 eV, has a peak of 0.84 at 5.8 eV.", "The mean index rises by 0.0556 from 656 to 486 nm, for an Abbe number of 12.4, which doesn't count, since the crystal absorbs at or near those wavelengths.", "Sunlight (AM1.5G) offers 8.6 mA/cm² above the band gap of 2.32 eV, of which a film 500 nm thick on a mirror, with no reflection at its front, absorbs 7.4. With only the radiative loss of a perfect absorber with that gap, a film's efficiency would be 13.8%."]}, "run_times": {"this_property": ["HSE06 single point with band energies (10 atoms, 54 k-points, bands at 3 k-points): 14 s on 16 vCPUs (Intel Xeon).", "r²SCAN+rVV10 single point with independent-particle optics (10 atoms, 64 k-points, 89 bands, k·p interpolation between the k-points): 25 s on 4 vCPUs (AMD EPYC).", "r²SCAN+rVV10 single point with independent-particle optics (10 atoms, 64 k-points, 1 k-point for the optics, 16 empty bands): 13 s on 4 vCPUs (AMD EPYC).", "Together these used 6.3 vCPU-minutes."]}}